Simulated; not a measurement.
{"material": "amorphous SiO₂/largely crystalline HfO₂ with an oxide layer of 75% Sm and 25% Zr", "family": "dipole layers between amorphous silica and largely crystalline hafnia", "design": {"dopant": "Zr", "codopant": "Sm", "share": 75}, "added_cations_1e14_per_cm2": {"Sm": 5.44, "Zr": 1.81}, "method": "Learned potentials made this structure. NEP89 quenched the two films, and PET-MAD relaxed them, and then, with every mass set to 25 u, melted the middle of the stack at 5000 K, held it at 3200 K for 4.5 ps, cooled it to 1400 K in 9 ps and then to 100 K, and relaxed it. r²SCAN in our DFT code at 500 eV (PAW, Γ point, dipole correction) then relaxed it for up to 12 steps, towards 0.12 eV/Å. Atoms tagged 0 stayed where the potentials put them, and those tagged 2 moved as one body. The undoped stacks' and crystalline oxides' values were calculated beforehand in our DFT code, with the same PAW files. A threshold shift is the vacuum step of a blank, which is the same stack with a layer of HfO₂, less this stack's. The learned potential is poor for open 4f shells, so it melted Y in place of Sm, and only the DFT relaxation tells the two apart. There Sm is trivalent, with its 4f electrons held in the core, so their levels are left out of the gap.", "check_against_measurements": "This method missed its check: for six elements, differences between mean shifts were 0.32 V off, where 0.25 was allowed and predicting no change gives 0.44. That supports a large change's direction, and not its size. The other quantities are unchecked. No measured shift was compared for Sm. No measured shift was compared for Zr.", "limits": "There is no silicon channel, gate metal or fixed charge, and the layer was put at the interface by hand. The potentials have no explicit long-range electrostatics. PET-MAD's energies favour large dipoles more than r²SCAN's do, so it probably exaggerates differences between layers. The slab's free faces can set its gap. The melt's height is fixed by an assumed volume for each oxide, which the added thickness mostly repeats.", "note": "This is one small glass. Its step scatters from glass to glass by 0.6 to 1.2 V, depending on the layer, so only the mean of many is a prediction. A state's shares are as our DFT code divides it among the atoms, and another division would give other shares.", "caution": "Some of these results are doubtful; see the notes after them.", "zero_of_the_shifts": "The blank only adds HfO₂ to HfO₂, which should shift nothing, yet its vacuum step lies 0.26 ± 0.05 V from that of the stack with no layer, for an unknown cause. So the zero of these shifts is unsure by about that much, and those from the blank were mostly more negative than the measured ones.", "threshold_shift_of_all_cells_V": {"mean": -0.406, "standard_error": 0.067, "cells": 128, "mean_from_the_stack_with_no_layer": -0.142}, "r2SCAN": {"vacuum_step_hafnia_less_silica_eV": -0.971, "slab_gap_eV": 3.879, "highest_filled_state_shares": {"O": 0.96, "Si": 0.0, "Hf": 0.04, "Zr": 0.0, "Sm": 0.0}, "lowest_empty_state_shares": {"O": 0.54, "Si": 0.03, "Hf": 0.23, "Zr": 0.1, "Sm": 0.1}, "threshold_shift_V": -0.174, "largest_force_left_eV_per_angstrom": 0.201, "dopants": {"Sm": {"effective_coordination_number": 5.32, "oxygen_bond_angstrom": 2.333, "share_of_its_oxygens_on_Si": 0.34, "share_of_its_oxygens_on_Hf": 0.66}, "Zr": {"effective_coordination_number": 5.01, "oxygen_bond_angstrom": 2.055, "share_of_its_oxygens_on_Si": 0.36, "share_of_its_oxygens_on_Hf": 0.45}}, "Si_O_Si_bridges": 41, "oxygens_on_one_Si": 14, "O_O_bonds": 0}, "structure_from_the_learned_potentials": {"cell_angstrom": [10.5, 10.5, 29.0], "elements": "O O O O O O O O O Si O O Si Si O Si Si Si O O O O O O O Si O O O O O Si O O O O O O O O O O Si Si Si O Si O O O Si O O O Si Si O O Si Si Si O Si O Si Si O O Si O Si Si O Hf O O Hf Hf Hf O O Hf Hf O O O O Hf O O O O Hf Hf Hf Hf Hf O O O O Hf Hf O O O Hf O Hf O O O Hf Hf O O Hf O O Hf O Hf O O O Hf Hf O O O O O O Hf O O O O O O O O O O Zr O O O O O O Sm Sm O O Sm Sm Sm O Sm Zr O O O O", "tags": "011011101101010001010010001001110010000111001101111111010001000001001111211122121221111211221111112221122222122211212222221212211111221222121111111111111111111111111", "positions_angstrom": [[2.528, 2.356, 7.649], [2.935, 8.339, 10.512], [7.383, 9.956, 9.619], [9.384, 2.866, 5.376], [2.778, 2.929, 12.341], [0.244, 4.67, 12.629], [0.179, 7.422, 11.208], [5.701, 1.542, 8.034], [9.18, 0.327, 14.47], [2.921, 6.989, 9.565], [9.777, 0.232, 5.646], [2.4, 5.81, 10.513], [1.121, 2.605, 8.423], [9.363, 6.658, 10.609], [4.651, 5.591, 5.106], [5.046, 5.304, 8.261], [5.757, 1.38, 6.422], [8.875, 9.379, 9.515], [10.267, 6.33, 7.462], [8.724, 3.207, 11.686], [6.161, 8.542, 7.764], [0.676, 4.146, 8.266], [3.854, 7.132, 13.255], [8.3, 8.687, 6.094], [2.06, 7.514, 8.247], [2.782, 2.344, 6.03], [4.236, 9.533, 12.44], [6.246, 7.569, 5.321], [6.214, 5.723, 7.229], [9.13, 6.611, 16.069], [6.076, 8.004, 10.733], [9.186, 4.522, 12.499], [2.756, 3.814, 5.343], [6.211, 10.37, 5.947], [6.797, 2.078, 10.262], [10.495, 1.789, 7.582], [9.468, 9.701, 8.1], [2.093, 6.323, 5.937], [4.251, 1.66, 5.808], [4.781, 9.936, 9.709], [1.422, 2.398, 9.999], [8.63, 7.772, 9.723], [6.706, 8.83, 6.267], [8.045, 3.649, 5.963], [3.657, 9.734, 10.87], [8.364, 4.699, 13.882], [3.29, 5.213, 5.925], [4.734, 6.066, 17.296], [2.716, 0.502, 11.031], [4.468, 6.588, 9.116], [8.256, 10.153, 13.352], [5.68, 4.087, 9.081], [6.247, 6.651, 14.132], [8.586, 6.062, 11.926], [1.117, 7.121, 6.976], [7.416, 2.228, 11.728], [1.428, 1.684, 5.382], [7.371, 4.934, 5.134], [9.78, 4.975, 8.228], [2.751, 2.127, 10.919], [6.162, 5.963, 5.624], [6.855, 2.518, 5.986], [9.676, 9.382, 6.53], [8.59, 4.231, 7.403], [10.389, 1.69, 5.95], [6.082, 9.003, 9.375], [3.717, 4.89, 7.455], [0.492, 8.458, 6.284], [8.782, 5.059, 16.546], [9.436, 5.312, 9.754], [5.538, 2.49, 9.348], [0.004, 8.947, 11.791], [3.404, 8.821, 23.893], [1.453, 6.401, 19.737], [7.518, 2.164, 18.596], [0.422, 9.059, 16.104], [1.655, 2.42, 23.463], [1.656, 7.669, 23.461], [0.16, 3.469, 17.963], [6.907, 6.38, 23.83], [3.23, 10.444, 20.189], [3.404, 5.005, 22.363], [5.155, 7.668, 23.462], [2.026, 7.914, 18.437], [10.198, 2.302, 19.534], [2.689, 5.339, 15.788], [6.906, 5.16, 20.269], [10.409, 10.256, 22.362], [9.17, 8.844, 12.783], [8.969, 4.857, 18.175], [10.403, 3.571, 23.887], [5.154, 9.136, 22.074], [1.58, 1.26, 19.759], [0.449, 0.419, 15.47], [4.349, 6.358, 15.367], [3.467, 9.423, 18.517], [3.258, 4.346, 17.69], [10.139, 7.457, 19.433], [10.406, 6.381, 23.829], [3.407, 1.131, 23.836], [1.656, 3.885, 22.071], [6.636, 9.188, 18.727], [5.602, 8.028, 12.648], [8.658, 9.14, 22.07], [1.658, 1.158, 21.881], [8.659, 6.41, 21.875], [8.655, 2.418, 23.456], [10.406, 8.823, 23.887], [8.577, 1.04, 19.694], [6.902, 3.569, 23.882], [5.152, 1.156, 21.875], [6.906, 1.13, 23.826], [8.661, 6.092, 19.763], [5.314, 6.011, 19.35], [5.155, 6.408, 21.878], [6.957, 10.288, 20.279], [5.154, 2.419, 23.457], [8.655, 3.888, 22.068], [8.661, 1.16, 21.874], [10.405, 5.004, 22.361], [1.658, 6.407, 21.878], [6.906, 10.253, 22.361], [10.488, 10.419, 20.191], [3.405, 3.572, 23.889], [5.195, 10.361, 17.808], [6.904, 5.005, 22.361], [3.405, 10.254, 22.367], [10.46, 5.087, 20.286], [4.554, 4.501, 14.29], [10.107, 4.252, 16.099], [3.353, 5.579, 19.918], [7.254, 7.26, 18.822], [1.658, 9.133, 22.069], [8.657, 7.671, 23.458], [2.054, 2.979, 18.775], [3.405, 6.38, 23.833], [10.406, 1.13, 23.833], [5.153, 3.886, 22.067], [3.298, 8.095, 15.712], [6.906, 8.821, 23.886], [1.316, 7.13, 14.002], [1.326, 5.298, 17.992], [3.57, 2.771, 16.56], [8.466, 10.011, 18.224], [6.458, 3.917, 14.447], [0.174, 1.781, 16.805], [7.823, 0.733, 12.25], [5.83, 2.215, 15.282], [6.99, 9.155, 13.712], [1.82, 0.103, 18.108], [4.858, 8.096, 19.22], [8.377, 7.027, 14.101], [0.034, 9.225, 18.32], [1.178, 9.531, 12.645], [9.959, 9.902, 10.598], [3.708, 2.278, 14.495], [2.226, 5.343, 12.567], [5.701, 2.186, 17.53], [7.277, 4.573, 16.216], [1.087, 6.775, 16.179], [2.552, 8.725, 13.912], [4.129, 2.385, 10.107], [4.985, 3.966, 18.624], [6.354, 2.914, 12.702], [2.307, 0.42, 14.681]]}, "structure_after_r2SCAN": {"cell_angstrom": [10.5, 10.5, 29.0], "elements": "O O O O O O O O O Si O O Si Si O Si Si Si O O O O O O O Si O O O O O Si O O O O O O O O O O Si Si Si O Si O O O Si O O O Si Si O O Si Si Si O Si O Si Si O O Si O Si Si O Hf O O Hf Hf Hf O O Hf Hf O O O O Hf O O O O Hf Hf Hf Hf Hf O O O O Hf Hf O O O Hf O Hf O O O Hf Hf O O Hf O O Hf O Hf O O O Hf Hf O O O O O O Hf O O O O O O O O O O Zr O O O O O O Sm Sm O O Sm Sm Sm O Sm Zr O O O O", "tags": "011011101101010001010010001001110010000111001101111111010001000001001111211122121221111211221111112221122222122211212222221212211111221222121111111111111111111111111", "positions_angstrom": [[2.528, 2.356, 7.649], [2.984, 8.235, 10.558], [7.373, 9.911, 9.631], [9.384, 2.866, 5.376], [2.71, 2.719, 12.31], [0.032, 4.467, 12.493], [0.118, 7.265, 11.142], [5.701, 1.542, 8.034], [9.198, 0.095, 14.528], [2.92, 6.94, 9.551], [9.777, 0.232, 5.646], [2.376, 5.709, 10.409], [1.121, 2.605, 8.423], [9.25, 6.585, 10.59], [4.651, 5.591, 5.106], [5.046, 5.304, 8.261], [5.757, 1.38, 6.422], [8.858, 9.324, 9.503], [10.267, 6.33, 7.462], [8.372, 3.196, 11.653], [6.161, 8.542, 7.764], [0.676, 4.146, 8.266], [3.671, 7.1, 13.33], [8.3, 8.687, 6.094], [2.06, 7.514, 8.247], [2.782, 2.344, 6.03], [4.268, 9.643, 12.425], [6.246, 7.569, 5.321], [6.214, 5.723, 7.229], [8.844, 6.551, 16.364], [6.022, 8.003, 10.792], [8.965, 4.46, 12.44], [2.756, 3.814, 5.343], [6.211, 10.37, 5.947], [6.631, 1.92, 10.29], [10.495, 1.789, 7.582], [9.468, 9.701, 8.1], [2.093, 6.323, 5.937], [4.251, 1.66, 5.808], [4.743, 9.892, 9.678], [1.344, 2.353, 9.992], [8.574, 7.715, 9.676], [6.706, 8.83, 6.267], [8.045, 3.649, 5.963], [3.642, 9.67, 10.866], [8.145, 4.614, 13.829], [3.29, 5.213, 5.925], [4.348, 5.466, 17.225], [2.624, 0.392, 10.918], [4.483, 6.584, 9.11], [8.307, 10.038, 13.331], [5.646, 4.062, 9.09], [6.024, 6.795, 14.282], [8.442, 6.021, 11.902], [1.117, 7.121, 6.976], [7.264, 2.011, 11.743], [1.428, 1.684, 5.382], [7.371, 4.934, 5.134], [9.78, 4.975, 8.228], [2.678, 2.006, 10.852], [6.162, 5.963, 5.624], [6.855, 2.518, 5.986], [9.676, 9.382, 6.53], [8.59, 4.231, 7.403], [10.389, 1.69, 5.95], [6.06, 8.968, 9.398], [3.717, 4.89, 7.455], [0.492, 8.458, 6.284], [8.478, 4.93, 16.54], [9.339, 5.244, 9.734], [5.465, 2.462, 9.341], [0.004, 8.786, 11.741], [2.942, 8.137, 23.686], [1.032, 5.799, 19.592], [7.212, 1.744, 18.574], [0.316, 8.564, 15.664], [1.192, 1.737, 23.256], [1.193, 6.986, 23.254], [-0.249, 3.034, 18.002], [6.444, 5.696, 23.623], [2.684, 9.736, 19.814], [2.942, 4.322, 22.156], [4.693, 6.985, 23.255], [1.499, 7.262, 18.206], [9.83, 1.681, 19.431], [2.551, 4.871, 15.472], [6.454, 4.545, 20.084], [9.946, 9.572, 22.155], [9.182, 8.718, 12.745], [8.52, 4.334, 18.057], [9.94, 2.887, 23.68], [4.691, 8.452, 21.866], [1.131, 0.577, 19.5], [0.447, 0.086, 15.661], [4.253, 6.005, 15.323], [2.977, 8.697, 18.08], [2.918, 3.711, 17.404], [9.721, 6.865, 19.437], [9.943, 5.698, 23.622], [2.944, 0.447, 23.628], [1.193, 3.201, 21.864], [6.124, 8.594, 18.552], [5.444, 8.039, 12.699], [8.195, 8.456, 21.862], [1.195, 0.474, 21.674], [8.196, 5.727, 21.668], [8.192, 1.735, 23.249], [9.944, 8.139, 23.68], [8.176, 0.431, 19.523], [6.44, 2.886, 23.676], [4.689, 0.473, 21.668], [6.444, 0.446, 23.619], [8.182, 5.537, 19.63], [4.818, 5.398, 19.271], [4.692, 5.724, 21.671], [6.497, 9.698, 20.076], [4.691, 1.736, 23.25], [8.192, 3.204, 21.861], [8.198, 0.476, 21.666], [9.942, 4.321, 22.154], [1.195, 5.723, 21.671], [6.443, 9.569, 22.154], [10.009, 9.729, 19.897], [2.943, 2.888, 23.682], [4.729, 9.71, 17.555], [6.442, 4.321, 22.154], [2.943, 9.57, 22.16], [10.051, 4.42, 20.042], [4.682, 4.275, 14.217], [9.829, 4.236, 16.0], [2.912, 4.985, 19.883], [6.833, 6.727, 18.724], [1.196, 8.45, 21.862], [8.194, 6.988, 23.251], [1.706, 2.306, 18.578], [2.942, 5.696, 23.626], [9.943, 0.446, 23.626], [4.69, 3.202, 21.86], [3.096, 7.706, 15.926], [6.443, 8.137, 23.679], [1.059, 6.752, 13.892], [1.085, 4.669, 17.872], [3.305, 2.212, 16.246], [7.883, 9.512, 17.94], [6.434, 3.511, 14.512], [-0.224, 1.617, 16.662], [7.993, 0.627, 12.195], [5.819, 1.841, 15.387], [6.973, 9.116, 13.652], [1.213, -0.471, 17.669], [4.338, 7.497, 18.976], [8.234, 7.011, 14.194], [-0.628, 8.456, 17.946], [1.263, 9.256, 12.541], [9.984, 9.778, 10.574], [3.78, 1.69, 14.164], [2.096, 5.124, 12.504], [5.338, 1.514, 17.548], [6.962, 4.663, 16.086], [0.822, 6.136, 16.052], [2.176, 8.38, 14.117], [4.03, 2.357, 10.05], [4.511, 3.369, 18.526], [6.114, 2.355, 12.81], [2.197, 0.005, 14.712]]}, "notes_on_the_results": {"known_limit": "Where our DFT code holds a lanthanide's 4f shell in the core, it uses pslibrary's PAW files with an added f projector. That projector was set by agreement with VASP, so a repeat in VASP isn't wholly independent. "}, "run_times": ["melt and quench of 2 cells with the learned potential PET-MAD, 64 runs (165 atoms): 2,221 to 6,675 s each on 4 vCPUs (AMD EPYC, Intel Xeon).", "r²SCAN relaxation in our DFT code, 128 runs (165 atoms): 161 to 1,222 s each on 16 vCPUs (AMD EPYC, Intel Xeon).", "HSE06 single point in our DFT code, 4 runs (165 atoms): 526 to 1,057 s each on 16 vCPUs (AMD EPYC, Intel Xeon)."]}